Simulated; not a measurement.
{"material": "amorphous SiO₂/largely crystalline HfO₂ with an oxide layer of 50% Be and 50% Ge", "family": "dipole layers between amorphous silica and largely crystalline hafnia", "design": {"dopant": "Be", "codopant": "Ge", "share": 50}, "added_cations_1e14_per_cm2": {"Be": 3.63, "Ge": 3.63}, "method": "Learned potentials made this structure. NEP89 quenched the two films, and PET-MAD relaxed them, and then, with every mass set to 25 u, melted the middle of the stack at 5000 K, held it at 3200 K for 4.5 ps, cooled it to 1400 K in 9 ps and then to 100 K, and relaxed it. r²SCAN at 500 eV (PAW, Γ point, dipole correction) then relaxed it for up to 12 steps, towards 0.12 eV/Å. Atoms tagged 0 stayed where the potentials put them, and those tagged 2 moved as one body. The undoped stacks' and crystalline oxides' values were calculated beforehand in the DFT code, with the same PAW files. A threshold shift is the vacuum step of a blank, which is the same stack with a layer of HfO₂, less this stack's.", "check_against_measurements": "This method missed its check: for six elements, differences between mean shifts were 0.32 V off, where 0.25 was allowed and predicting no change gives 0.44. That supports a large change's direction, and not its size. The other quantities are unchecked. No measured shift was compared for Be. No measured shift was compared for Ge.", "limits": "There is no silicon channel, gate metal or fixed charge, and the layer was put at the interface by hand. The potentials have no explicit long-range electrostatics. PET-MAD's energies favour large dipoles more than r²SCAN's do, so it probably exaggerates differences between layers. The slab's free faces can set its gap. The melt's height is fixed by an assumed volume for each oxide, which the added thickness mostly repeats.", "note": "This is one small glass. Its step scatters from glass to glass by 0.6 to 1.2 V, depending on the layer, so only the mean of many is a prediction. A state's shares are as the DFT code divides it among the atoms, and another division would give other shares.", "zero_of_the_shifts": "The blank only adds HfO₂ to HfO₂, which should shift nothing, yet its vacuum step lies 0.26 ± 0.05 V from that of the stack with no layer, for an unknown cause. So the zero of these shifts is unsure by about that much, and those from the blank were mostly more negative than the measured ones.", "threshold_shift_of_all_cells_V": {"mean": 0.158, "standard_error": 0.072, "cells": 126, "mean_from_the_stack_with_no_layer": 0.423}, "r2SCAN": {"vacuum_step_hafnia_less_silica_eV": -2.732, "slab_gap_eV": 3.447, "highest_filled_state_shares": {"O": 0.94, "Si": 0.04, "Hf": 0.0, "Be": 0.02, "Ge": 0.0}, "lowest_empty_state_shares": {"O": 0.4, "Si": 0.0, "Hf": 0.6, "Be": 0.0, "Ge": 0.0}, "threshold_shift_V": 0.907, "largest_force_left_eV_per_angstrom": 0.104, "dopants": {"Be": {"effective_coordination_number": 2.93, "oxygen_bond_angstrom": 1.548, "share_of_its_oxygens_on_Si": 0.64, "share_of_its_oxygens_on_Hf": 0.36}, "Ge": {"effective_coordination_number": 3.89, "oxygen_bond_angstrom": 1.759, "share_of_its_oxygens_on_Si": 0.5, "share_of_its_oxygens_on_Hf": 0.5}}, "Si_O_Si_bridges": 41, "oxygens_on_one_Si": 14, "O_O_bonds": 0}, "structure_from_the_learned_potentials": {"cell_angstrom": [10.5, 10.5, 28.0], "elements": "O Si O O O O O O Si Si O O O Si O O O Si O O Si O O O Si Si O Si Si Si Si O O O O O O Si Si O Si O Si O O O O O Si Si O O O Si O O O Si O O Si O Si O O Si Si O O O O O Hf O O O Hf O O O O O O O O O Hf O Hf O O O O O O O Hf O O O O O Hf O Hf O O O Hf O Hf Hf Hf O O O Hf O Hf Hf O O O Hf Hf O Hf O Hf O O Hf O O O Hf O Hf Hf Hf O Hf O O O O Be O O Be Be Ge O O O O O Be Ge O Ge O Ge O", "tags": "11000011000111110101000110110001100010001001010111000100100101010110100021211122221122221212212211122111121222221212111121122122212211111212211111111111111111111111", "positions_angstrom": [[0.264, 4.686, 11.544], [0.858, 1.122, 9.304], [7.84, 9.416, 5.583], [8.157, 5.403, 7.372], [1.144, 0.239, 5.829], [3.814, 4.537, 5.57], [6.38, 8.914, 10.358], [6.79, 0.929, 9.625], [5.002, 1.686, 6.105], [2.759, 5.348, 6.532], [5.724, 2.92, 5.359], [2.503, 0.19, 13.542], [4.378, 10.496, 9.53], [3.473, 0.132, 10.876], [5.568, 6.819, 12.217], [3.059, 6.34, 11.53], [7.448, 3.324, 8.88], [9.253, 5.238, 11.358], [1.737, 1.59, 7.951], [4.037, 9.363, 11.772], [8.158, 5.497, 5.744], [0.932, 2.723, 5.631], [3.029, 6.828, 5.951], [9.052, 5.071, 9.758], [10.008, 8.17, 11.605], [9.995, 9.21, 8.635], [9.762, 8.632, 10.081], [1.136, 3.348, 11.468], [6.322, 9.556, 6.149], [4.019, 7.942, 6.567], [8.679, 4.283, 8.422], [5.156, 5.685, 9.954], [9.173, 6.789, 11.785], [1.177, 5.092, 6.431], [6.14, 9.698, 7.766], [0.122, 8.522, 5.586], [2.824, 7.88, 13.727], [4.744, 5.787, 8.429], [5.435, 4.437, 5.814], [9.903, 0.354, 8.684], [4.527, 5.788, 11.481], [5.652, 0.36, 5.488], [0.051, 3.935, 6.209], [4.67, 4.245, 12.103], [9.838, 3.474, 7.604], [5.061, 2.954, 9.896], [8.956, 8.503, 7.622], [1.946, 0.258, 10.27], [2.357, 9.282, 14.283], [6.218, 2.311, 8.99], [4.578, 7.365, 8.003], [5.369, 8.294, 5.735], [9.338, 4.465, 5.255], [8.113, 9.487, 13.676], [8.583, 6.984, 5.344], [2.973, 9.179, 6.476], [0.406, 2.273, 10.418], [1.333, 9.26, 6.433], [5.412, 1.902, 7.65], [2.587, 3.512, 10.765], [9.041, 8.372, 6.0], [7.917, 0.593, 13.946], [1.845, 1.586, 6.332], [9.23, 9.24, 12.574], [5.596, 4.886, 7.376], [4.085, 3.05, 11.15], [5.937, 10.079, 9.312], [3.397, 1.702, 5.922], [1.021, 8.039, 11.944], [3.217, 5.222, 8.115], [0.969, 8.95, 7.99], [6.674, 5.241, 5.115], [6.474, 7.688, 22.459], [3.364, 9.499, 15.617], [10.43, 5.95, 22.832], [2.462, 5.313, 14.931], [7.959, 9.385, 17.429], [9.274, 2.5, 19.208], [2.372, 9.446, 22.879], [5.177, 9.437, 22.828], [2.691, 4.19, 21.055], [10.471, 4.201, 20.869], [1.407, 5.764, 18.448], [3.908, 7.509, 17.305], [2.373, 5.94, 22.873], [7.947, 0.691, 21.068], [6.473, 0.689, 22.455], [7.619, 9.442, 22.885], [0.09, 4.218, 18.733], [10.478, 0.693, 20.872], [4.974, 0.804, 14.504], [10.423, 2.453, 22.823], [2.696, 0.691, 21.064], [9.895, 6.324, 15.34], [5.228, 7.683, 20.87], [7.949, 7.696, 21.074], [2.641, 9.37, 17.535], [6.918, 7.433, 17.466], [3.924, 1.518, 11.751], [5.22, 4.187, 20.863], [2.367, 2.445, 22.874], [4.005, 9.395, 19.147], [5.313, 0.665, 18.794], [1.235, 9.349, 19.02], [2.635, 2.327, 17.28], [10.479, 7.707, 20.879], [1.26, 2.533, 18.796], [7.943, 4.197, 21.062], [3.811, 5.94, 21.346], [7.614, 2.442, 22.874], [9.061, 5.946, 21.358], [1.223, 4.194, 22.452], [2.653, 5.967, 16.8], [5.226, 0.684, 20.867], [9.423, 7.913, 17.206], [5.176, 5.933, 22.824], [5.341, 7.722, 18.705], [9.234, 9.437, 19.185], [0.191, 7.592, 18.778], [8.15, 5.946, 16.578], [5.172, 2.441, 22.821], [9.291, 4.274, 17.172], [3.709, 4.239, 17.342], [1.229, 7.696, 22.462], [1.224, 0.694, 22.457], [4.555, 5.931, 19.271], [3.812, 9.441, 21.351], [7.619, 5.938, 22.883], [9.056, 2.446, 21.349], [9.425, 5.984, 19.25], [10.429, 9.454, 22.843], [3.807, 2.441, 21.344], [3.093, 2.388, 15.073], [1.217, 3.511, 16.345], [6.53, 9.544, 18.864], [8.01, 2.74, 17.485], [6.483, 2.262, 18.696], [6.469, 4.19, 22.451], [0.037, 0.679, 18.71], [9.065, 9.446, 21.363], [2.697, 7.693, 21.067], [5.203, 4.089, 18.714], [1.474, 0.57, 17.226], [1.397, 7.756, 16.918], [8.921, 0.753, 17.343], [0.77, 9.22, 14.837], [3.492, 1.25, 13.998], [7.326, 5.497, 14.927], [6.349, 10.349, 16.357], [4.604, 10.462, 15.818], [2.308, 7.366, 12.371], [5.608, 8.534, 11.897], [6.622, 8.994, 13.251], [6.843, 4.603, 17.708], [3.98, 2.37, 19.173], [8.181, 4.533, 12.336], [1.37, 3.051, 13.1], [7.626, 5.083, 13.564], [10.281, 7.983, 15.532], [8.583, 8.854, 15.151], [6.638, 1.053, 15.009], [4.067, 0.703, 17.194], [1.916, 3.66, 14.674], [7.089, 2.529, 15.738]]}, "structure_after_r2SCAN": {"cell_angstrom": [10.5, 10.5, 28.0], "elements": "O Si O O O O O O Si Si O O O Si O O O Si O O Si O O O Si Si O Si Si Si Si O O O O O O Si Si O Si O Si O O O O O Si Si O O O Si O O O Si O O Si O Si O O Si Si O O O O O Hf O O O Hf O O O O O O O O O Hf O Hf O O O O O O O Hf O O O O O Hf O Hf O O O Hf O Hf Hf Hf O O O Hf O Hf Hf O O O Hf Hf O Hf O Hf O O Hf O O O Hf O Hf Hf Hf O Hf O O O O Be O O Be Be Ge O O O O O Be Ge O Ge O Ge O", "tags": "11000011000111110101000110110001100010001001010111000100100101010110100021211122221122221212212211122111121222221212111121122122212211111212211111111111111111111111", "positions_angstrom": [[0.265, 4.659, 11.543], [0.835, 1.112, 9.258], [7.84, 9.416, 5.583], [8.157, 5.403, 7.372], [1.144, 0.239, 5.829], [3.814, 4.537, 5.57], [6.355, 8.845, 10.287], [6.794, 0.899, 9.627], [5.002, 1.686, 6.105], [2.759, 5.348, 6.532], [5.724, 2.92, 5.359], [2.37, -0.078, 13.171], [4.363, 10.505, 9.57], [3.392, 0.03, 10.881], [5.486, 6.716, 12.191], [3.025, 6.176, 11.268], [7.448, 3.324, 8.88], [9.243, 5.177, 11.32], [1.737, 1.59, 7.951], [3.994, 9.214, 11.679], [8.158, 5.497, 5.744], [0.932, 2.723, 5.631], [3.029, 6.828, 5.951], [9.108, 5.087, 9.721], [9.968, 8.066, 11.503], [9.995, 9.21, 8.635], [9.676, 8.552, 10.018], [1.05, 3.27, 11.391], [6.322, 9.556, 6.149], [4.019, 7.942, 6.567], [8.679, 4.283, 8.422], [5.23, 5.596, 9.924], [9.114, 6.717, 11.791], [1.177, 5.092, 6.431], [6.14, 9.698, 7.766], [0.122, 8.522, 5.586], [2.741, 7.575, 13.495], [4.744, 5.787, 8.429], [5.435, 4.437, 5.814], [9.903, 0.354, 8.684], [4.505, 5.678, 11.397], [5.652, 0.36, 5.488], [0.051, 3.935, 6.209], [4.627, 4.167, 12.094], [9.838, 3.474, 7.604], [5.05, 2.842, 9.944], [8.956, 8.503, 7.622], [1.896, 0.243, 10.244], [2.25, 9.012, 13.935], [6.228, 2.288, 8.99], [4.578, 7.365, 8.003], [5.369, 8.294, 5.735], [9.338, 4.465, 5.255], [8.072, 9.388, 13.473], [8.583, 6.984, 5.344], [2.973, 9.179, 6.476], [0.321, 2.269, 10.316], [1.333, 9.26, 6.433], [5.412, 1.902, 7.65], [2.544, 3.382, 10.772], [9.041, 8.372, 6.0], [7.871, 0.476, 13.759], [1.845, 1.586, 6.332], [9.249, 9.188, 12.442], [5.596, 4.886, 7.376], [4.046, 2.957, 11.162], [5.915, 10.068, 9.302], [3.397, 1.702, 5.922], [0.996, 7.905, 11.755], [3.217, 5.222, 8.115], [0.969, 8.95, 7.99], [6.674, 5.241, 5.115], [6.474, 7.332, 22.038], [3.254, 9.261, 15.247], [10.43, 5.594, 22.411], [2.407, 5.029, 14.654], [7.956, 9.07, 17.09], [9.275, 2.183, 18.797], [2.372, 9.09, 22.458], [5.177, 9.081, 22.407], [2.691, 3.835, 20.634], [10.471, 3.846, 20.448], [1.445, 5.423, 18.136], [3.971, 7.239, 16.867], [2.373, 5.584, 22.452], [7.946, 0.336, 20.647], [6.472, 0.333, 22.034], [7.618, 9.086, 22.464], [0.12, 3.852, 18.248], [10.477, 0.337, 20.451], [4.876, 0.546, 14.19], [10.422, 2.097, 22.402], [2.696, 0.335, 20.643], [9.754, 6.038, 14.877], [5.227, 7.327, 20.449], [7.949, 7.34, 20.653], [2.606, 9.029, 17.163], [6.938, 7.127, 17.124], [3.85, 1.431, 11.835], [5.22, 3.832, 20.441], [2.366, 2.089, 22.453], [3.997, 9.06, 18.747], [5.343, 0.31, 18.351], [1.208, 9.01, 18.637], [2.644, 1.992, 16.997], [10.479, 7.351, 20.458], [1.264, 2.158, 18.501], [7.943, 3.841, 20.641], [3.811, 5.584, 20.924], [7.614, 2.086, 22.453], [9.061, 5.59, 20.937], [1.223, 3.838, 22.031], [2.725, 5.66, 16.504], [5.226, 0.328, 20.446], [9.439, 7.579, 16.827], [5.176, 5.577, 22.403], [5.336, 7.398, 18.308], [9.214, 9.11, 18.785], [0.224, 7.21, 18.371], [8.119, 5.626, 16.273], [5.172, 2.085, 22.4], [9.263, 3.913, 16.723], [3.751, 3.876, 16.942], [1.229, 7.34, 22.041], [1.223, 0.339, 22.036], [4.482, 5.597, 18.832], [3.812, 9.085, 20.93], [7.618, 5.583, 22.462], [9.056, 2.09, 20.928], [9.424, 5.62, 18.797], [10.428, 9.098, 22.422], [3.807, 2.086, 20.923], [2.954, 2.081, 14.782], [1.198, 3.303, 16.205], [6.524, 9.191, 18.528], [7.983, 2.414, 17.122], [6.472, 1.937, 18.352], [6.469, 3.834, 22.029], [0.022, 0.347, 18.31], [9.065, 9.09, 20.942], [2.697, 7.338, 20.646], [5.206, 3.749, 18.325], [1.446, 0.255, 16.862], [1.444, 7.377, 16.602], [8.904, 0.45, 16.958], [0.697, 8.935, 14.581], [3.399, 1.035, 13.547], [7.115, 5.253, 14.714], [6.305, 10.152, 16.127], [4.445, 10.217, 15.446], [2.236, 7.125, 12.131], [5.557, 8.406, 11.78], [6.586, 8.879, 13.109], [6.878, 4.307, 17.442], [3.975, 2.02, 18.772], [8.126, 4.389, 12.165], [1.141, 2.803, 12.979], [7.454, 4.876, 13.355], [10.144, 7.685, 15.114], [8.517, 8.661, 14.903], [6.503, 0.846, 14.748], [4.013, 0.388, 16.834], [1.81, 3.397, 14.486], [6.886, 2.343, 15.465]]}, "run_times": ["melt and quench of 2 cells with the learned potential PET-MAD, 64 runs (164 atoms): 3,076 to 6,267 s each on 4 vCPUs (AMD EPYC).", "r²SCAN relaxation, 128 runs (164 atoms): 103 to 547 s each on 16 vCPUs (AMD EPYC, Intel Xeon).", "HSE06 single point, 4 runs (164 atoms): 415 to 1,285 s each on 16 vCPUs (AMD EPYC, Intel Xeon)."]}